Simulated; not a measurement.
{"fragment": "NH2NH", "formula": "H3N2", "covered_by": "NH*, 8 in the cell, or 7.1 a nm²", "face": "Mo(110)", "about": "Part of a network of reactions for the thermal atomic layer deposition of Mo on itself. The slab was cut from the crystal at rev-vdW-DF2's lattice (a = 3.149 Å), and is 6.7 Å thick, with its lowest 50% of atoms held. In rev-vdW-DF2's tests of this slab with Cl, CO and an adatom, a finer k-mesh than the energies' moved an energy of adsorption by up to 0.03 eV (1.5%), a wider cell (where the site was the same) by 0.02 eV (0.8%), and more held layers by 0.02 eV (0.9%), where the percentages are of those energies' mean size. ", "method": "Plane-wave PAW DFT in our DFT code. rev-vdW-DF2 made the structures and vibrations, from starts that learned potentials proposed, and r²SCAN+rVV10, optB88-vdW and RPBE are single points on those structures. optB88-vdW is close kin to rev-vdW-DF2, so their agreement shows little. RPBE has no dispersion, so it binds large fragments too weakly, to the slab and to each other. A star marks what is adsorbed. Energies are electronic, with no zero-point energy unless they say so. PET-MAD ran with D3 dispersion. The slab is Mo64, with its lowest 32 atoms held, in a cell of 1.12 nm² by 22.5 Å, with a dipole correction. Its k-mesh is 2×2 shifted for structures and 3×3 for energies, which are extrapolated from a Gaussian smearing of 0.2 eV. Each energy had a search for lower electronic states. rev-vdW-DF2's also tested for a magnet, and the other methods have spin only where it found one. In a bond or a structure the slab's atoms are marked (s) and the layer's (l), and z is from the slab's highest atom under the layer alone. Atoms count as bonded within 1.22 times the sum of their covalent radii plus 0.1 Å, and hollows of different stacking aren't told apart. Wavenumbers are with the slab held still, so by the reduced mass the stretch of a bond to one of its atoms is too low, by up to about half where that atom is much the lighter. The layer is held still too, so the stretch of a heavy atom's bond to one of its light atoms can be several times too low. The layer's copies are spectators, and whatever the equation names is added to them. Every structure has that same count, which stay whole on the slab but are arranged anew, and its energy is taken against the layer alone, as its own search arranged it, which needn't be the lowest way. What is added can squeeze the spectators into the rest of a small cell, which can cost more than on a wide face at this coverage. Only a metal atom that is added, bare or in a complex, may bond to spectators, and not if one of its ligands is their like. Any other bond to one counts as another species, and so as another step. Whether such a layer would form, or last at a process's temperature, isn't tested here.", "the_layer_alone_in_rev-vdW-DF2": {"copies_by_their_bonds": {"N to 3 Mo": 6, "N to 4 Mo": 2}}, "known_errors": ["Against 9 binding energies of H, O and small molecules on Ru, Rh and Ir, derived from measurements, the mean absolute error was 0.33 eV (29% of the mean size) in rev-vdW-DF2, 0.49 (43%) in r²SCAN+rVV10, 0.33 (29%) in optB88-vdW and 0.29 (25%) in RPBE. In rev-vdW-DF2, all of them were too strong. RPBE's error is mostly that of NH₃ and two alkanes, which it binds too weakly or not at all. In rev-vdW-DF2, 7 differences between them of over 0.2 eV (0.61 on average) were 25% off, and 100% had the right sign. So rev-vdW-DF2 missed our pass mark (0.2 eV and 25%, with differences under 50% off and 85% right in sign). Trends between faces are barely tested. No measured case had a halogen, a precursor or a large ligand, or was on Mo or a compound.", "That check is of clean faces. Among spectators only two values were checked, water's binding among O on Ru and CO's barrier to burning among O on Rh (with 0.44 of a layer, against the measured 0.5), and the mean absolute error was 0.18 eV (20% of the mean size) in rev-vdW-DF2, 0.33 (37%) in r²SCAN+rVV10, 0.18 (21%) in optB88-vdW and 0.27 (30%) in RPBE. These are too few for a pass.", "A lower arrangement may exist. A fragment that is no step's reactant has seldom had such a start.", "Of 161 random states and tops on covered faces, a search twice as long from another seed found one lower by over 0.1 eV for 29 (18%), by 1.12 eV at most, and only a higher one for 25. It found one for 1 of the 2 that had none.", "In 14 random cases with no spin in the narrower cells, VASP's r²SCAN+rVV10 gave the saddles' heights over their two ends within 0.008 eV of this program's on average (1.0% of their mean size), and 0.04 eV at worst."], "search": "The learned potential PET-MAD relaxed 72 starts, and then 32 changes to the lowest. Some were set aside, as a spectator broke up (17 starts). Another learned potential relaxed the lowest again. DFT relaxed 4 of the proposed structures.", "reaction": "2 NH3(g) → NH2NH* + 1.5 H2(g)", "its_energy_eV": {"covered": {"rev-vdW-DF2": 0.23, "r²SCAN+rVV10": 0.34, "optB88-vdW": 0.17, "RPBE": 1.24, "range": "1.07 eV, 216% of their mean size (0.17 eV without RPBE)", "signs": "agree"}, "clean": {"rev-vdW-DF2": -0.38, "r²SCAN+rVV10": -0.35, "optB88-vdW": -0.4, "RPBE": 0.56}}, "rise_from_the_clean_face_eV": {"rev-vdW-DF2": 0.61, "r²SCAN+rVV10": 0.69, "optB88-vdW": 0.58, "RPBE": 0.68, "range": "0.11 eV, 17% of their mean size (0.11 eV without RPBE)", "signs": "agree"}, "in_rev-vdW-DF2": {"bonded": "N to 2 Mo; N to 1 Mo", "bonded_on_the_clean_face": "N to 2 Mo; N to 1 Mo", "bonds_to_the_slab_Å": {"N1–Mo(s)": [2.17, 2.19], "N3–Mo(s)": [2.27]}, "own_bonds_Å": {"N1–H2": 1.03, "N1–N3": 1.45, "N3–H4": 1.03, "N3–H5": 1.03}, "bader_charge_e": -0.53, "bader_charges_e": {"N1": -0.82, "H2": 0.32, "N3": -0.72, "H4": 0.34, "H5": 0.34}, "work_function_eV": {"the_layer_alone": 3.28, "with_it": 2.75}, "wavenumbers_cm-1": "176 242 353 368 480 574 724 908 1032 1202 1297 1532 3207 3245 3305", "to_the_nearest_spectators_Å": ["N3–N(l) 2.85", "N1–N(l) 3.03", "N1–N(l) 3.39"], "structure_Å": "N1 0.00 0.00 1.58; H2 0.03 0.66 2.38; N3 -0.23 -1.36 2.03; H4 -1.12 -1.44 2.55; H5 0.55 -1.70 2.61; Mo(s) 1.44 0.06 -0.07; Mo(s) -1.29 0.36 -0.13; Mo(s) -0.25 -2.42 0.03; N(l) -0.48 -4.09 1.25; N(l) 2.51 1.57 0.95; N(l) -2.96 1.54 0.96"}, "run_times": ["a search for a fragment's layers with the learned potential PET-MAD (100 atoms): 1,037 s on 16 vCPUs (AMD EPYC).", "anneals by molecular dynamics, and relaxations with a learned potential, and not DFT (80 atoms): 88 s on one shared H100.", "relaxations with a learned potential, and not DFT, 2 runs (80 to 85 atoms): 1 to 2 s each on one shared H100.", "rev-vdW-DF2 relaxation of a slab in our DFT code, 9 runs (80 to 85 atoms): 45 to 319 s each on 16 vCPUs (AMD EPYC, Intel Xeon).", "rev-vdW-DF2 single point on a slab in our DFT code, with a search for lower electronic states, 5 runs (80 to 85 atoms): 21 to 547 s each on 16 vCPUs (AMD EPYC, Intel Xeon).", "a search for a fragment's poses with the learned potential PET-MAD (69 atoms): 88 s on 16 vCPUs (AMD EPYC).", "a search for a fragment's poses among spectators with the learned potential PET-MAD (85 atoms): 315 s on 16 vCPUs (AMD EPYC).", "r²SCAN+rVV10 single point on a slab in our DFT code, with a search for lower electronic states, 3 runs (80 to 85 atoms): 105 to 593 s each on 16 vCPUs (AMD EPYC, Intel Xeon).", "optB88-vdW single point on a slab in our DFT code, with a search for lower electronic states, 3 runs (80 to 85 atoms): 39 to 97 s each on 16 vCPUs (AMD EPYC, Intel Xeon).", "RPBE single point on a slab in our DFT code, with a search for lower electronic states, 3 runs (80 to 85 atoms): 37 to 44 s each on 16 vCPUs (AMD EPYC).", "rev-vdW-DF2 force constants of an adsorbate by finite differences in our DFT code (85 atoms): 347 s on 16 vCPUs (AMD EPYC)."]}